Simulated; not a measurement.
{"formula": "Sc5Mg2Rh2Ag", "space_group": "P4/mbm", "property": "orbital make-up of the electronic states", "method": {"name": "r²SCAN, with Löwdin's projections of the states", "program": "our DFT code", "known_error": "In our tests on 61 crystals, our DFT code and VASP agreed within 0.05 eV on a centre and 1 point on a share nine times in ten, but another choice of orbitals often changes a share by 10 to 60% of itself, and typically moves a centre by 0.1 eV, or by 0.3 for an early metal's d and 0.7 for a metal's p."}, "notes": ["Our DFT code projects the states on free atoms' orbitals, made orthogonal by Löwdin's method, and our own script averages over energy, so counts and shares are approximate.", "A shell's centre is the mean energy of the middle 80% of its filled states, over all its element's atoms, and its marks are the means around their 10% and 90% points. Its count includes its share of the bonds, so a formally empty shell has one too.", "Energies are from the Fermi level, and states are counted down to −12 eV, or −17 for Sc 3d. A shell may have gaps between its marks, so its centre is a mean and needn't be a level. Weight in a distant band can pull a mark far out, and the centre too.", "Densities of states are of both spins, and are converged to about 5%, except beside narrow peaks and in dips. Those at the Fermi level are averaged over about 0.1 eV, so beside a steep edge they take in its tail.", "The rest of the states lies in shells that aren't named, such as most elements' outer s, or in no orbital, as between the atoms. Most metals' empty p shells aren't projected on, so their neighbours' counts and shares take in part of that weight.", "The d shell of Sc is wide enough to take in part of the neighbours' states, so its weight in the filled states and at the Fermi level can be too high."], "structure": {"cell": {"a": 11.096, "c": 3.44}, "sites": [["Sc", "2c", 0, 0.5, 0.5], ["Sc", "8j", 0.0718, 0.2045, 0.5], ["Mg", "4g", 0.1751, 0.6751, 0], ["Rh", "4g", 0.3701, 0.8701, 0], ["Ag", "2a", 0, 0, 0]], "relaxed_in": "r²SCAN", "starting_structure": "a calculated one from the Alexandria database"}, "values": {"filled_shells": {"Sc 3d": {"electrons_per_atom": 1.9, "centre_eV": -1.7, "lower_mark_eV": -3.8, "upper_mark_eV": -0.2}, "Rh 4d": {"electrons_per_atom": 8.5, "centre_eV": -2.88, "lower_mark_eV": -3.7, "upper_mark_eV": -1.9}, "Ag 4d": {"electrons_per_atom": 9.7, "centre_eV": -5.44, "lower_mark_eV": -5.7, "upper_mark_eV": -5.1}}, "states_at_the_fermi_level_per_eV_per_atom": 0.79, "mean_states_per_eV_per_atom_in_ranges_from_the_fermi_level": {"−1.5 to 0 eV": 0.61, "−0.3 to 0 eV": 0.94, "0 to 0.3 eV": 0.71, "0 to 1.5 eV": 0.83}, "shares_at_the_fermi_level_percent": {"Sc 3d": 65, "Rh 4d": 6, "Ag 4d": 1, "the rest": 29}, "states_at_the_fermi_level_per_eV_per_atom_of_its_element": {"Sc 3d": 1.02, "Rh 4d": 0.23, "Ag 4d": 0.058}}, "ground_state": {"method": "r²SCAN", "program": "our DFT code", "energy_above_hull_meV_per_atom": 45, "magnetic_order": "none"}, "notes_on_the_results": {"notes": ["Within 1.5 eV of the Fermi level the density of states, per eV and atom and averaged over about 0.1 eV, is highest (1.10) at +1.15 eV. Within 1.5 eV of the Fermi level it is lowest (0.45) at the lower end of that range."]}, "run_times": {"this_property": ["Our DFT code, r²SCAN single point with density of states (20 atoms, 160 k-points, 684-point k-mesh for the density of states): 65 s on 16 vCPUs (Intel Xeon)."]}}